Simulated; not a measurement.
{"formula": "SrMg2Pt2", "space_group": "I4/mmm", "property": "Bader charges", "method": {"name": "r²SCAN, with Bader's analysis of the density", "program": "our DFT code", "known_error": "In our tests on over 100 crystals, our DFT code's and VASP's mean charges of an element differed by 0.01 e in the median, and by about 0.3 e at most, in perchlorates, where our DFT code's match a calculation with all the electrons."}, "notes": ["A Bader charge is not an oxidation state: in a salt it's usually smaller, and in an alloy it also counts how the atoms share the space.", "Our own script averages the atoms' charges, and gives any maximum of the density on a bond between two like atoms of a non-metal or metalloid to those atoms.", "Electrons between the atoms, as in an electride, count as an atom's unless the density has a maximum there.", "The values leave out spin–orbit coupling."], "structure": {"cell": {"a": 4.269, "c": 11.84}, "sites": [["Sr", "2a", 0, 0, 0], ["Mg", "4d", 0, 0.5, 0.25], ["Pt", "4e", 0, 0, 0.3881]], "relaxed_in": "r²SCAN", "starting_structure": "a calculated one from the Open Quantum Materials Database"}, "values": {"mean_charges_e": {"Sr": 1.42, "Mg": 1.52, "Pt": -2.23}, "mean_basin_volumes_Å3": {"Sr": 18.8, "Mg": 6.6, "Pt": 37.9}}, "ground_state": {"method": "r²SCAN", "program": "our DFT code", "energy_above_hull_meV_per_atom": 0, "magnetic_order": "none"}, "run_times": {"this_property": ["Our DFT code, r²SCAN single point with Bader charges (5 atoms, 864 k-points): 12 s on 4 vCPUs (AMD EPYC)."]}}